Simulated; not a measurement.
{"series": "Ge in place of Si at the dislocations of 3C-SiC", "what_changes": "the dislocation", "about": "These values are gathered from the members' own records, and the series may have further members that aren't given here. A pair of members is compared in the methods that have both. The methods disagree on it if two put it in opposite orders, each by more than any stated margin, and it's otherwise too close to tell if one is within that margin. Signs are counted likewise. A percentage is null where the mean size is within the margin. Agreement between methods doesn't show that they're right.", "quantities": [{"quantity": "the binding energy at the best place found, with the Fermi level at mid-gap unless a note says otherwise, in eV (positive for attraction)", "methods_and_checks": ["Plane-wave PAW DFT, on periodic arrays of dislocations 1 to 4 nm apart. r²SCAN relaxed the structures, and the other methods are single points. This kind of calculation missed its small check against measurements. In Si, r²SCAN binds neutral O 44% and neutral B 90% more strongly than measured, and neutral Au 53% more weakly, though measurements average over sites. A weaker check of sites, mostly against images of nitride alloys, passed with 9 of 10: in eight cases in GaN, AlN and diamond (four from one experiment) r²SCAN puts the solute on the observed side of the core, as its size alone would, and in GaN it picks the dislocation that gathers more Al, but not the one that gathers more Mg. Binding energies in other hosts, and the charge levels, are unchecked."], "members": [{"member": "90° Shockley partial (C core; double period)", "r²SCAN": 0.29, "HSE06": 0.29, "dielectric-dependent r²SCAN hybrid": 0.29}, {"member": "90° Shockley partial (Si core; double period)", "r²SCAN": 0.3, "HSE06": 0.28, "dielectric-dependent r²SCAN hybrid": 0.29}, {"member": "30° Shockley partial (C core)", "r²SCAN": 0.26, "HSE06": 0.26, "dielectric-dependent r²SCAN hybrid": 0.25}, {"member": "30° Shockley partial (Si core)", "r²SCAN": 0.19, "HSE06": 0.2, "dielectric-dependent r²SCAN hybrid": 0.19}, {"member": "Lomer edge dislocation (C core)", "note": "Its record lists doubts.", "r²SCAN": 0.6, "HSE06": 0.6, "dielectric-dependent r²SCAN hybrid": 0.6}, {"member": "Lomer edge dislocation (Si core)", "note": "Its record lists doubts.", "r²SCAN": 0.44, "HSE06": 0.44, "dielectric-dependent r²SCAN hybrid": 0.44}, {"member": "perfect screw dislocation (glide set)", "r²SCAN": 0.33, "HSE06": 0.32, "dielectric-dependent r²SCAN hybrid": 0.33}], "agreement": {"margin": 0.03, "all methods": {"on_each_member's_sign": {"agree": 7, "disagree": 0}, "on_each_pair's_order": {"agree": 16, "disagree": 0, "too_close_to_tell": 5}}, "HSE06 against r²SCAN": {"on_each_member's_sign": {"agree": 7, "disagree": 0}, "on_each_pair's_order": {"agree": 16, "disagree": 0, "too_close_to_tell": 5}, "mean_difference": -0.00286, "mean_absolute_difference_as_percent_of_the_mean_size": 1.7, "mean_absolute_difference_in_changes_between_members_as_percent_of_their_mean_size": 6.7}, "dielectric-dependent r²SCAN hybrid against r²SCAN": {"on_each_member's_sign": {"agree": 7, "disagree": 0}, "on_each_pair's_order": {"agree": 18, "disagree": 0, "too_close_to_tell": 3}, "mean_difference": -0.00286, "mean_absolute_difference_as_percent_of_the_mean_size": 0.8, "mean_absolute_difference_in_changes_between_members_as_percent_of_their_mean_size": 3.1}}}]}